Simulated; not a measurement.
{"formula": "Li2HgMnBr6", "space_group": "R3", "property": "effective masses", "method": {"name": "r²SCAN+U+rVV10 without spin–orbit coupling or phonons, as the bare bands' conductivity masses, averaged over each edge's carriers at 300 K", "program": "The DFT code and BoltzTraP2 26.3.1", "known_error": "We have no test on magnets, whose masses depend strongly on the functional and the U."}, "notes": ["A carrier's mass is the harmonic mean over directions.", "The distance to the next band is the least at one k-point, among the states within 0.1 eV of the edge.", "The masses are averaged over magnetic domains.", "Spin–orbit coupling on its heavy atoms can change the masses markedly.", "The moments are held in their order, which a real crystal may have lost at 300 K. Another order, even of nearly the same energy, can halve or double a heavy mass.", "These masses can depend strongly on the U, and with the same U two codes differed by a quarter in one of our tests. Real carriers in such a crystal may hop as small polarons, which are left out.", "The remaining notes are on the crystal's structure and ground state.", "In our tests on five chlorides and bromides, the gap in r²SCAN with a U was up to 1.5 eV too narrow.", "r²SCAN+U+rVV10 can choose the wrong magnetic order, or give one to a crystal that really has none."], "structure": {"cell": {"a": 6.805, "c": 18.624}, "sites": [["Li", "3a", 0, 0, 0], ["Li", "3a", 0, 0, 0.4884], ["Hg", "3a", 0, 0, 0.1934], ["Mn", "3a", 0, 0, 0.6841], ["Br", "9b", 0.0122, 0.3456, 0.7525], ["Br", "9b", 0.0211, 0.7024, 0.5881]], "relaxed_in": "r²SCAN+U+rVV10 (U = 1.7 eV on Mn)", "starting_structure": "a calculated one from the Alexandria database"}, "values": {"electron_mass_mₑ": 0.52, "electron_masses_by_direction_mₑ": {"in the ab plane": 0.51, "along c": 0.54}, "electron_density_of_states_mass_mₑ": 0.48, "effective_density_of_conduction_states_at_300_K_per_cm3": 8.4e+18, "distance_to_the_next_conduction_band_of_its_spin_eV": 0.43, "hole_mass_mₑ": 2.4, "hole_masses_by_direction_mₑ": {"in the ab plane": 2.7, "along c": 1.9}, "hole_density_of_states_mass_mₑ": 3.2, "effective_density_of_valence_states_at_300_K_per_cm3": 1.4e+20, "distance_to_the_next_valence_band_of_its_spin_eV": 0.06}, "ground_state": {"method": "r²SCAN+U+rVV10", "program": "dft", "energy_above_hull_meV_per_atom": 36, "magnetic_order": "antiferromagnetic"}, "notes_on_the_results": {"notes": ["The magnetic cell is twice as large as the crystal's primitive cell. That folds the bands, so the next band can be the same one, brought from another wavevector."]}, "run_times": {"this_property": ["r²SCAN+U+rVV10 single point with band energies, 5 runs (20 atoms, 100 k-points, spin-polarised): from 54 s (bands at 56 k-points) to 3.6 min (bands at 291 k-points) on 16 vCPUs, summing to 10 min.", "BoltzTraP2, band interpolation and Boltzmann transport (20 atoms, 14 bands, 587 irreducible k-points): 7 s on 4 vCPUs (AMD EPYC).", "Together these used 2.8 vCPU-hours."]}}